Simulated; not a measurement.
{"formula": "Li4Ca2MgSi2N6", "space_group": "C2/m", "property": "point defect", "of": {"defect": "N vacancy", "site": ["N", "8j", 0.1776, 0.1442, 0.2521]}, "method": {"name": "DD-RSH-CAM supercell at one k-point, with the atoms held where r²SCAN left them after a search in PBEsol, and corrected for its size", "program": "VASP 6.6.1, with our DFT code for the band gap and the permittivities, and pydefect 0.10.1 for the correction", "known_error": "Seven anion vacancies' levels were 0.2 eV from measured ones on average."}, "notes": ["The remaining notes are on the crystal's structure and ground state.", "The gap in r²SCAN is typically 20 to 30% too narrow, by our tests."], "caution": "Some of these results are doubtful; see the notes after them.", "structure": {"cell": {"a": 5.876, "b": 9.774, "c": 5.597, "beta": 94.88}, "sites": [["Li", "8j", 0.1611, 0.1711, 0.6244], ["Ca", "4g", 0, 0.3221, 0], ["Mg", "2a", 0, 0, 0], ["Si", "4i", 0.3213, 0, 0.3674], ["N", "4i", 0.378, 0, 0.6873], ["N", "8j", 0.1776, 0.1442, 0.2521]], "relaxed_in": "r²SCAN", "starting_structure": "a calculated one from the Materials Project"}, "values": {"host_band_gap_eV": 5.54, "stable_charges": [3, 2, 1, 0, -1, -3], "further_charges_may_be_stable": true, "transition_levels": [{"charges": "+3/+2", "above_valence_band_eV": 0.99, "below_conduction_band_eV": 4.55}, {"charges": "+2/+1", "above_valence_band_eV": 1.5, "below_conduction_band_eV": 4.04}, {"charges": "+1/0", "above_valence_band_eV": 4.28, "below_conduction_band_eV": 1.27}, {"charges": "0/-1", "above_valence_band_eV": 4.5, "below_conduction_band_eV": 1.04}, {"charges": "-1/-3", "above_valence_band_eV": 4.62, "below_conduction_band_eV": 0.93}]}, "ground_state": {"method": "r²SCAN", "program": "our DFT code", "energy_above_hull_meV_per_atom": 0, "magnetic_order": "none"}, "notes_on_the_results": {"notes": ["Charges from +3 to −3 were calculated, in a supercell of 90 atoms whose images lie 9.8 Å apart. There, at one mean-value k-point, away from Γ, VASP relaxed 19 defect structures with PBEsol, and then, with r²SCAN, the best at each charge that the defect held. A relaxation stops, often at its first step in the second functional, once it is predicted to gain under 4 meV more in the first or 8 meV in the second, and that gain is counted. One that runs out of steps may have up to 50 meV left. The size correction (after Kumagai and Oba) uses a static permittivity of 10 to 31 by axis. Of two sites it is on the one that is lowest at a charge of +3, by 0.12 eV in PBEsol. Its other charges were started only there, and on another site its levels may differ.", "VASP then ran DD-RSH-CAM on seven of the defect's structures and on the perfect cell, with the atoms held. Those are the states that were stable in r²SCAN or might become so, and the hybrid hasn't tested any other charge. The valence-band top is the perfect cell's highest level, moved by r²SCAN's step from its k-point to the true top, and the gap of 5.5 eV is DD-RSH-CAM's by our DFT code. DD-RSH-CAM's share of exact exchange falls from 100% at short range to 22% at long range, which is the inverse of the crystal's electronic permittivity, and is half way between at 0.4 Å.", "As the Fermi level rises through the gap, the defect's charge seems to go from +3 to +2, then +1, then 0, then −1, then −3. (+3/+2) lies 0.99 eV above the valence-band top and 4.55 eV below the conduction-band bottom. (+2/+1) lies 1.50 eV above the valence-band top and 4.04 eV below the conduction-band bottom. (+1/0) lies 4.28 eV above the valence-band top and 1.27 eV below the conduction-band bottom. (0/−1) lies 4.50 eV above the valence-band top and 1.04 eV below the conduction-band bottom. (−1/−3) lies 4.62 eV above the valence-band top and 0.93 eV below the conduction-band bottom. It takes more than one electron at once (negative U), and there the charge −2 lies 0.22 eV higher.", "Counting from the valence-band top, the study from r²SCAN's energies, in HSE06's gap of 4.6 eV, has (+3/+2) at 0.45 eV; (+2/+1) at 1.00 eV; (+1/0) at 3.62 eV; (0/−1) at 3.87 eV; (−1/−3) at 4.08 eV. That puts (+3/+2) 4.14 eV, (+2/+1) 3.59 eV, (+1/0) 0.97 eV, (0/−1) 0.72 eV and (−1/−3) 0.51 eV below HSE06's conduction-band bottom.", "At a charge of +3, its nearest Si (at first 1.74 Å away) moves about 0.4 Å outwards, and its nearest Li (at first 2.11 Å away) moves about 0.2 Å outwards. At a charge of +2, with one unpaired electron and 66% of the atoms' spin on three N and one Si, its nearest Si (at first 1.74 Å away) moves about 0.2 Å outwards, and its nearest Li (at first 2.11 Å away) moves about 0.1 Å outwards. At a charge of +1, its nearest Si (at first 1.74 Å away) moves by under 0.05 Å on average, and its nearest Li (at first 2.11 Å away) moves about 0.1 Å outwards. At a charge of 0, with one unpaired electron and 58% of the atoms' spin on two Ca, one Mg, one Li and one N, its nearest Si (at first 1.74 Å away) moves about 0.15 Å inwards, and its nearest Li (at first 2.11 Å away) moves about 0.1 Å outwards. At a charge of −1, its nearest Si (at first 1.74 Å away) moves about 0.45 Å inwards, and its nearest Li (at first 2.11 Å away) moves about 0.3 Å outwards.", "The study in r²SCAN has these doubts, which the hybrid hasn't tested. A separate search, for the crystal's doping limits, found this defect lower, with a formation energy at the valence-band top of 6.28 eV at a charge of −1 and 19.24 eV at −4, though perhaps on another site. So a stable charge or a level may be missing or wrong here.", "The charge 0 is stable by only 0.11 eV, which is within this method's error, so it may not be stable at all. In the study in r²SCAN, the last hole at a charge of +3 is bound hardly more deeply, if at all, than one that traps itself in the perfect crystal, which gains 0.39 eV with its self-interaction avoided. So it may belong or pass to the host, and that charge may not be stable."]}, "run_times": {"this_property": ["Our DFT code, r²SCAN DFPT permittivity and Born charges with their ground state (15 atoms, 60 k-points, further k-points of its own for the field's response): 10 s on 16 vCPUs (AMD EPYC).", "Our DFT code, RPA@r²SCAN dielectric matrix at one q-point with its ground state (15 atoms, 3 k-points, 668 empty bands, 150 eV screening cutoff): 7 s on 16 vCPUs (AMD EPYC).", "Our DFT code, DD-RSH-CAM single point (15 atoms, 36 k-points): 26 s on 16 vCPUs (AMD EPYC).", "Our DFT code, DD-RSH-CAM's screened stand-in single point with band energies (15 atoms, 36 k-points, bands at 5 k-points): 42 s on 16 vCPUs (AMD EPYC).", "Our DFT code, r²SCAN single point (15 atoms, 60 k-points): 8 s on 4 vCPUs (AMD EPYC).", "Our DFT code, HSE06 single point with band energies (15 atoms, 36 k-points, bands at 5 k-points): 34 s on 16 vCPUs (AMD EPYC).", "Our DFT code, r²SCAN single point with band energies (15 atoms, 126 k-points, bands at 4 k-points): 12 s on 4 vCPUs (AMD EPYC).", "Our DFT code, r²SCAN DFPT Γ-point phonons, permittivity and Born charges with their ground state (15 atoms, 60 k-points, further k-points of its own for the field's response): 26 s on 16 vCPUs (AMD EPYC).", "Our DFT code, r²SCAN DFPT Γ-point phonons with their ground state (15 atoms, 240 k-points): 39 s on 16 vCPUs (AMD EPYC).", "pydefect, finite-size charge corrections, 29 runs: 2 to 4 s each on 4 vCPUs, summing to 82 s.", "Its runs, timed or not, include those on the perfect crystal, and the semilocal search for the defect's structures."]}}